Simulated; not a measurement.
{"film": "amorphous Ga₂O₃", "defect": "one H in an oxygen vacancy", "method": "Plane-wave PAW DFT in VASP 6.6.1, with the potentials In_d, Ga_d_GW, Zn, O and H, at 450 eV, in a periodic amorphous cell of about 72 metal atoms, made self-consistent at the one k-point (¼, ¼, ¼). Each run begins with a rough one in PBEsol, which in a charged cell gives a BRMIX warning, as it starts from neutral atoms. Every run is a single point at a structure that r²SCAN relaxed in our DFT code, in a cell that a learned potential had quenched. A defect's structure is a minimum from a search about one site. It needn't be the lowest there, nor its charge the stable one. The cell has one defect for about 100 O, and a uniform background cancels any charge. Its O are matched to the perfect film's by the least movement, which also names any vacant site, and a distance from the defect is from the nearest of that site and its H. r²SCAN and LAK are meta-GGAs, and HSE06 is a screened hybrid. A quadrupole coupling, as NMR sees it, is C_Q = eQV_zz/h, where V_zz is the largest principal value in size of the electric field gradient at the nucleus, with the atoms at rest and no spin. η is that tensor's asymmetry, from 0 to 1, and near 1 the sign of C_Q means little. Q is 2.85783 for ²H, −25.58 for ¹⁷O, 772 for ¹¹⁵In, 107 for ⁷¹Ga and 122 for ⁶⁷Zn, in mb (Pyykkö, Mol. Phys. 116, 1328, 2018), the last good to 8%. The cores are frozen, so their polarisation is left out. The atoms described are any H, any hydroxyl's O, the nearest metal to any H on metal and, where electrons are trapped, the nearby metal or pair of metals whose spheres gain most s electrons in r²SCAN. Beside an H, those must also match the metals that hold the electrons in our DFT code. If that leaves no O or no metal, the most changed one is added, which is that within 4 Å whose 1s level the defect moves most, up or down. In, Ga and Zn count as bonded to O within 2.65, 2.35 and 2.5 Å, and to H within 2.45, 2.2 and 2.25, and H to O within 1.3.", "film's_making": "The film is modelled by 8 cubic, periodic and stoichiometric cells of 180 atoms, with no surface and no hydrogen of their own. A learned potential cooled each from a melt, at 10 K/ps from 1,900 to 700 K, at no pressure. r²SCAN relaxed the cells to zero pressure, though a cube keeps a shear stress of about 1 GPa, and aged them: it put a vacancy (neutral, and +2) or a proton at each O, or a hydride beside each metal atom, relaxed, undid that and relaxed again, and kept any form that was over 0.04 eV lower with no O–O or metal–metal bond. A wider search can still find lower ones. A sputtered or ALD film isn't made so, and its structure may differ.", "known_errors": "Against PySCF's r²SCAN with all electrons in 11 small molecules, the gradients at In, Ga and Zn were on average 10 to 12% too small with the usual potentials, and 2 to 4% with semicore ones, which free the next s and p shells. With either they were about 4% too small at O, and 3% too large at H. In four cells of amorphous InGaZnO₄, semicore potentials raised In's by 10%, Ga's by 9% and Zn's by 4%. No value here is corrected for that. In five defects' cells with the usual potentials, a cutoff of 600 eV or four k-points moved an element's in r²SCAN by under 1% on average. No larger cell was tried, and no second code has repeated a film.", "lab_check": "Against seven measured couplings of Zn, Ga and O in crystalline oxides and hydroxides, r²SCAN's median miss was 20%, which misses our bar of 15%, LAK's 20% and HSE06's 18%. r²SCAN's were 20 to 26% too small at three Ga, 43% at the one Zn, and up to 17% too large at three O. With semicore potentials, which we tried afterwards, its median miss was 18%. We found none at In or H, or in a film.", "series": "Quadrupole couplings: single H atoms in oxygen vacancies in amorphous Ga₂O₃", "cell": {"name": "cell 6, site 112", "atoms_with_no_defect": "Ga72 O108", "side_Å": 12.91, "film's_density_g/cm³": 5.26}, "charge": "−1", "hydrogen_is": "H on metal", "metals_about_the_vacant_site_in_the_perfect_film": "Ga3", "atoms_within_4_Å_of_the_defect_or_described_below,_by_their_numbers_in_this_cell,_xyz_in_Å": "the vacant site: -0.48 -1.45 0.18; H 179: 0.00 0.00 0.00; Ga 4: -0.80 0.26 1.27; Ga 10: -1.35 -2.40 -0.82; Ga 16: 0.83 -2.80 0.12; O 85: -0.40 1.28 -2.15; O 112: 2.14 1.03 -0.95; O 128: -0.48 -1.62 -2.47; O 129: 1.29 -2.56 1.98; O 177: 0.28 -0.09 2.76; O 73: -2.90 -1.41 -1.31; O 105: 2.14 -1.84 -0.93; O 149: -1.08 2.06 1.70; O 104: -2.67 0.14 1.28; O 109: -1.65 -2.40 2.84; O 84: 0.55 -4.00 -1.41; Ga 2: -1.32 2.63 -1.27; Ga 33: -3.68 -0.95 0.28; Ga 20: 1.95 -0.88 2.47; O 79: 3.05 0.06 1.28; Ga 8: 2.72 1.85 0.55; Ga 6: 1.37 -1.66 -2.61; Ga 24: -1.17 -0.06 -3.15; O 91: -2.29 -4.08 -0.93; Ga 44: 1.54 1.55 -2.66; Ga 47: 3.48 -0.66 -0.40; O 93: -0.18 3.60 -0.18; O 141: -3.83 -2.67 0.96; O 127: 1.86 2.58 1.94; Ga 51: -0.33 -3.49 3.31; Ga 40: 0.17 3.42 1.87; O 82: -3.06 2.39 -0.42; O 161: 2.32 -4.27 0.38; O 81: 2.09 -0.12 -3.40; Ga 67: -2.90 2.31 1.50", "about_this_form": ["Its H is bonded as at charge +1, and metals nearby trap the two further electrons. Except in Ga-rich films with no In, such forms nearly always lie over their site's form at +1 in HSE06, even with the Fermi level at the conduction edge."], "nuclei": [{"nucleus": "²H of atom 179", "is": "an H on metal", "neighbours_(and_how_many_O_each_metal_has)": "Ga at 1.52 Å (3 O); nearest O at 2.53 and 2.55 Å", "C_Q_MHz": {"r²SCAN": 0.082, "LAK": 0.086, "HSE06": 0.083}, "η": {"r²SCAN": 0.03, "LAK": 0.03, "HSE06": 0.03}}, {"nucleus": "¹⁷O of atom 161", "is": "the most changed O within 4 Å", "neighbours_(and_how_many_O_each_metal_has)": "Ga at 1.89 Å (5 O), Ga at 1.90 Å (4 O), Ga at 1.99 Å (5 O), Ga at 2.10 Å (4 O)", "from_the_defect_Å": 3.97, "in_the_perfect_film": "Ga at 1.92 Å (4 O), Ga at 1.93 Å (4 O), Ga at 1.95 Å (5 O), Ga at 2.07 Å (5 O)", "moved_from_there_Å": 0.08, "in_the_perfect_film_in_r²SCAN": {"C_Q_MHz": 2.48, "η": 0.53}, "C_Q_MHz": {"r²SCAN": 2.84, "LAK": 2.76, "HSE06": 2.86}, "η": {"r²SCAN": 0.4, "LAK": 0.41, "HSE06": 0.4}}, {"nucleus": "⁷¹Ga of atom 4", "is": "the nearest metal to an H on metal", "neighbours": "O at 1.87, 1.87 and 1.87 Å; H at 1.52 Å; nearest metal Ga at 2.94 Å", "from_the_defect_Å": 1.52, "in_the_perfect_film": "O at 1.83, 1.86, 1.86 and 1.92 Å; nearest metal Ga at 2.97 Å", "moved_from_there_Å": 0.5, "in_the_perfect_film_in_r²SCAN": {"C_Q_MHz": 32.6, "η": 0.09}, "C_Q_MHz": {"r²SCAN": -31.7, "LAK": -31.7, "HSE06": -32.5}, "η": {"r²SCAN": 0.79, "LAK": 0.79, "HSE06": 0.79}}, {"nucleus": "⁷¹Ga of atom 10", "is": "a metal with a share of the trapped electrons", "neighbours": "O at 1.91, 1.93 and 2.02 Å; nearest metal Ga at 2.40 Å", "from_the_defect_Å": 1.63, "in_the_perfect_film": "O at 1.88, 1.90, 1.93, 1.93 and 1.96 Å; nearest metal Ga at 2.77 Å", "moved_from_there_Å": 0.36, "s_electrons_gained_in_r²SCAN": 0.18, "in_the_perfect_film_in_r²SCAN": {"C_Q_MHz": 19.3, "η": 0.31}, "C_Q_MHz": {"r²SCAN": -32.1, "LAK": -33.6, "HSE06": -33.4}, "η": {"r²SCAN": 0.91, "LAK": 0.87, "HSE06": 0.88}}, {"nucleus": "⁷¹Ga of atom 16", "is": "a metal with a share of the trapped electrons", "neighbours": "O at 1.94, 1.94, 1.96 and 2.10 Å; nearest metal Ga at 2.40 Å", "from_the_defect_Å": 1.88, "in_the_perfect_film": "O at 1.85, 1.87, 1.89, 1.93 and 2.07 Å; nearest metal Ga at 2.78 Å", "moved_from_there_Å": 0.21, "s_electrons_gained_in_r²SCAN": 0.09, "in_the_perfect_film_in_r²SCAN": {"C_Q_MHz": -19.7, "η": 0.53}, "C_Q_MHz": {"r²SCAN": 26.0, "LAK": 26.8, "HSE06": 26.6}, "η": {"r²SCAN": 0.31, "LAK": 0.35, "HSE06": 0.32}}], "other_atoms_within_4_Å": {"columns": "the atom (and its neighbours), its distance from the defect in Å, C_Q in MHz in the perfect film in r²SCAN, the same here in r²SCAN, LAK and HSE06, and η here in r²SCAN", "rows": ["O 85 (Ga3) 2.53 6.32 6.65 6.36 6.79 0.39", "O 112 (Ga3) 2.55 5.63 5.99 5.74 6.08 0.47", "O 128 (Ga3) 2.65 5.36 5.17 4.83 5.39 0.17", "O 129 (Ga4, was Ga3) 2.76 4.15 4.01 3.82 4.13 0.40", "O 177 (Ga3) 2.77 6.76 6.29 5.95 6.46 0.29", "O 73 (Ga3) 2.84 5.75 5.73 5.41 5.89 0.40", "O 105 (Ga3) 2.88 5.39 5.50 5.19 5.70 0.21", "O 149 (Ga3) 2.88 4.78 5.70 5.45 5.85 0.32", "O 104 (Ga3) 2.92 4.95 5.09 4.76 5.25 0.88", "O 109 (Ga2) 3.05 -5.94 -6.15 -5.82 -6.34 0.53", "O 84 (Ga3) 3.17 3.78 2.09 1.93 2.19 0.47", "Ga 2 (4 O) 3.20 7.5 11.2 11.3 11.6 0.54", "Ga 33 (4 O) 3.24 -12.2 -16.4 -16.3 -17.1 0.46", "Ga 20 (4 O) 3.27 13.4 9.4 9.4 9.7 0.31", "O 79 (Ga3) 3.31 5.96 5.99 5.67 6.14 0.79", "Ga 8 (4 O) 3.33 33.8 33.5 33.4 34.3 0.60", "Ga 6 (4 O) 3.35 9.1 12.2 12.2 12.4 0.72", "Ga 24 (4 O) 3.37 -13.8 -11.9 -11.8 -12.1 0.98", "O 91 (Ga3) 3.38 5.62 5.71 5.35 5.92 0.69", "Ga 44 (5 O) 3.44 -17.2 -18.6 -18.8 -19.2 0.46", "Ga 47 (5 O) 3.56 9.1 9.3 9.5 9.6 0.76", "O 93 (Ga3) 3.61 3.84 4.60 4.31 4.73 0.70", "O 141 (Ga3) 3.65 5.72 5.58 5.35 5.69 0.30", "O 127 (Ga3) 3.72 5.63 5.66 5.25 5.86 0.14", "Ga 51 (5 O, was 4 O) 3.73 -30.1 -32.6 -32.7 -33.9 0.37", "Ga 40 (5 O) 3.90 15.6 14.0 14.0 14.4 0.39", "O 82 (Ga3) 3.90 5.84 6.36 6.03 6.53 0.47", "O 81 (Ga3) 3.99 4.31 4.33 4.08 4.46 0.27", "Ga 67 (5 O) 4.00 15.1 -10.9 -10.9 -11.3 0.89"]}, "run_times": ["r²SCAN ground state, with core levels and field gradients, in VASP, 2 runs (180 atoms): 630 to 647 s each on 16 vCPUs (AMD EPYC).", "LAK ground state, with core levels and field gradients, in VASP (180 atoms): 535 s on 16 vCPUs (AMD EPYC).", "HSE06 ground state, with core levels and field gradients, in VASP (180 atoms): 3,149 s on 16 vCPUs (AMD EPYC)."]}